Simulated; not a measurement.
{"material": "amorphous Si₈₀Sr₁₂Ca₈ oxide", "nominal_atomic_percent": {"Ca": 2.86, "O": 64.29, "Si": 28.57, "Sr": 4.29}, "how_its_cells_were_made": "The learned potential PET-MAD-S 1.6 cooled 6 melts of about 100 atoms (starting temperature 4100 to 4500 K) at 90 to 99 K/ps, with its pressure corrected to DFT's, to 45% of their starting temperature, and then to 300 K in a few ps. VASP, in r²SCAN+rVV10 without spin, then relaxed each glass's atoms and volume at 0 K. Springs kept the hot anions from pairing. So fast a quench leaves more disorder than a real glass has, and the composition may really crystallise or unmix.", "cell": "Number 2 of 6. One cell's values scatter about the glass's.", "atoms_in_the_cell": {"Ca": 3, "O": 63, "Si": 28, "Sr": 4}, "structure": {"method": "A learned potential's quench, last relaxed in r²SCAN+rVV10 by our DFT code.", "cubic_cell_side_angstrom": 11.333, "positions_angstrom": {"Ca": [[0.04, 4.97, 4.96], [6.72, 0.72, 8.82], [3.65, 6.05, 10.72]], "O": [[10.49, 4.96, 0.9], [0.84, 0.42, 2.31], [7.18, 2.8, 0.82], [7.44, 1.38, 5.69], [7.48, 1.41, 3.02], [5.48, 5.61, 1.05], [7.62, 4.95, 10.8], [10.82, 0.49, 0.02], [9.13, 9.83, 0.08], [10.49, 7.53, 0.04], [4.27, 8.53, 6.82], [7.95, 6.83, 1.16], [9.67, 7.05, 3.26], [6.26, 7.04, 10.43], [6.55, 3.75, 4.72], [2.56, 1.43, 0.53], [0.74, 3.16, 11.09], [7.0, 6.97, 3.52], [3.05, 0.68, 6.56], [8.17, 10.66, 4.45], [3.16, 7.62, 1.58], [3.16, 4.04, 0.55], [2.8, 2.75, 9.55], [9.42, 3.04, 10.79], [0.44, 7.12, 7.88], [5.12, 2.07, 2.32], [3.32, 8.41, 10.38], [1.99, 5.14, 8.78], [1.33, 6.32, 0.52], [2.37, 6.92, 6.1], [7.16, 6.05, 5.91], [9.62, 0.05, 2.37], [2.32, 10.11, 0.91], [3.01, 3.38, 6.98], [4.45, 4.77, 8.89], [5.54, 0.25, 4.24], [1.33, 9.33, 6.73], [10.67, 9.73, 9.62], [4.76, 0.02, 10.13], [3.25, 0.32, 2.89], [3.82, 2.28, 4.61], [8.58, 7.95, 9.61], [0.73, 7.89, 2.65], [10.55, 2.44, 1.77], [3.11, 8.87, 4.41], [0.02, 7.39, 5.24], [6.46, 8.07, 8.14], [2.01, 5.62, 3.09], [8.28, 9.05, 2.49], [6.47, 0.25, 0.84], [7.71, 3.72, 6.78], [11.01, 5.55, 9.75], [9.22, 4.67, 4.66], [5.81, 10.57, 7.41], [5.31, 2.31, 6.8], [6.67, 9.69, 10.32], [4.85, 9.56, 0.91], [11.28, 4.66, 7.1], [8.79, 0.43, 9.49], [7.05, 2.87, 9.43], [6.57, 8.6, 5.6], [4.77, 6.76, 4.92], [10.49, 9.5, 3.95]], "Si": [[1.81, 6.81, 2.05], [6.36, 7.13, 4.98], [10.76, 0.84, 1.59], [5.6, 10.57, 11.22], [2.28, 0.24, 1.55], [8.24, 7.45, 2.6], [0.46, 5.53, 8.31], [7.85, 4.66, 5.37], [7.0, 8.28, 9.66], [6.79, 6.06, 0.33], [4.44, 1.21, 3.53], [10.92, 7.94, 3.77], [9.8, 10.98, 10.37], [3.73, 2.08, 6.3], [6.59, 1.62, 1.68], [3.11, 3.98, 8.51], [10.64, 3.4, 0.44], [5.82, 9.07, 6.99], [3.58, 7.82, 5.47], [9.15, 10.15, 3.27], [11.16, 6.08, 11.26], [7.82, 3.31, 10.74], [9.77, 8.65, 10.48], [2.36, 2.9, 11.13], [3.39, 8.91, 0.56], [1.04, 7.79, 6.55], [6.65, 2.73, 6.03], [7.15, 0.54, 4.34]], "Sr": [[4.22, 4.58, 2.73], [3.18, 10.27, 8.48], [1.74, 10.69, 4.86], [6.69, 5.2, 8.47]]}}, "density": {"method": "The volume that VASP's r²SCAN+rVV10 gave after the learned potential's quench.", "known_error": "It was 4% from the measured density (root mean square) in 45 oxide glasses and dense films.", "g_per_cm3": 2.58}, "thermal_conductivity": {"method": "Calculated by the harmonic theory of Allen and Feldman, in r²SCAN+rVV10 without spin, by our plane-wave PAW DFT code. That relaxed the cell's atoms again at its volume, to 0.003 eV/Å, and found its force constants by perturbation theory, at 500 eV and Γ. They were interpolated to 4×4×4 wavevectors, with the long-ranged forces of the Born charges. A mode's diffusivity sums its couplings to the others by the heat flux, and we gave that sum's delta function a Gaussian's standard deviation of 1.4 meV, which is four spacings of the lower half of the modes. The modes have Bose–Einstein statistics, and the structure is frozen at every temperature. Anharmonicity, the long free paths of sound waves, any electrons' heat and a film's interfaces are left out.", "known_error": "It usually reads low, and it failed its check on films. For about 55 bulk oxide glasses at room temperature, it gave a median 0.8 of the measured value, and 0.65 to 1.1 for eight in ten. About a quarter of those were measured as diffusivities, which we multiplied by our own heat capacities. For 19 oxide and nitride films the median was 0.8 too, but that range was 0.5 to 1.6, and it predicted the changes between one laboratory's films no better than assuming none. In–Zn and In–Ga–Zn oxides read 0.45 to 0.75, and no oxide of Hf or Zr could be checked. Other temperatures are nearly unchecked, and the cold values can be much lower still, as Si₃N₄'s was at 100 K.", "at_300_k_w_per_m_k": 0.717, "along_x_y_and_z_at_300_k_w_per_m_k": [0.707, 0.784, 0.659], "by_temperature_w_per_m_k": {"100 K": 0.369, "150 K": 0.501, "200 K": 0.594, "250 K": 0.663, "300 K": 0.717, "400 K": 0.791, "500 K": 0.839, "600 K": 0.87}}, "dielectric_response": {"method": "Perturbation theory in r²SCAN+rVV10 by our DFT code, on a shifted 2×2×2 mesh, with the ions' part from the harmonic modes at Γ. One soft mode can dominate that part in a cell.", "known_error": "These weren't themselves checked against measurements. In 356 oxide cells both constants were a median 2% above those of a method in VASP, whose static constant erred by about 25% against measured oxides. That one was 1.6 to 1.8 times too high for five of nine films with much La or Zr, and only 0.4 to 0.6 of the four highest measured constants, those of Nb₂O₅, SrTa₂O₆, LaLuO₃ and a bismuth borate.", "electronic_dielectric_constant": 2.32, "static_dielectric_constant": 5.32, "mean_born_charges_e": {"Ca": 2.32, "O": -1.63, "Si": 3.09, "Sr": 2.39}}, "run_times": ["r²SCAN+rVV10 relaxation, perturbation theory with a field and Allen–Feldman sums in our DFT code (98 atoms): 421 s on 16 vCPUs (AMD EPYC)."]}